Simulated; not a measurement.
{"formula": "Ti2Zn5Ge", "space_group": "Pbam", "property": "plasma frequency and Fermi velocity", "method": {"name": "r²SCAN", "program": "The DFT code and BoltzTraP2 26.3.1", "known_error": "In our tests on 28 metals, its plasma frequencies missed the measured ones by 13% in the median and were mostly too high, most of all in the magnets Fe and FeSn, at 1.7 and 2.6 times the measured."}, "notes": ["BoltzTraP2 interpolated the bands from 2699 irreducible k-points. The sums over the Fermi surface are at 300 K, without spin–orbit coupling. The plasma frequency is Drude's, unscreened. All electrons are taken to have one mean free path λ, which isn't calculated. Correlations that make electrons heavier are left out."], "values": {"plasma_frequency_eV": 3.88, "rms_fermi_velocity_1e5_m_per_s": 4.58, "resistivity_times_mean_free_path_1e-16_ohm_m2": 17.2, "lowest_plasma_frequency_eV": 3.49, "highest_plasma_frequency_eV": 4.43, "resistivity_times_mean_free_path_along_best_axis_1e-16_ohm_m2": 13.3, "resistivity_times_mean_free_path_along_worst_axis_1e-16_ohm_m2": 20.4}, "structure": {"cell": {"a": 5.533, "b": 11.059, "c": 3.815}, "sites": [["Ti", "4g", 0.2255, 0.3835, 0], ["Zn", "2b", 0, 0, 0.5], ["Zn", "4g", 0.2221, 0.135, 0], ["Zn", "4h", 0.0212, 0.7552, 0.5], ["Ge", "2d", 0, 0.5, 0.5]], "relaxed_in": "r²SCAN", "starting_structure": "a calculated one from the Alexandria database"}, "ground_state": {"method": "r²SCAN", "program": "dft", "energy_above_hull_meV_per_atom": 0, "magnetic_order": "none"}, "notes_on_the_results": {"notes": ["The plasma frequency is 4.43 eV along c, 3.67 along b and 3.49 along a, with a root mean square of 3.88. On their own k-mesh, these sums have 0.40 states per eV and atom at the Fermi level.", "The resistivity times λ is 13.3 × 10⁻¹⁶ Ω m² along c, 19.8 along b and 20.4 along a, with a harmonic mean of 17.2."]}, "run_times": {"this_property": ["r²SCAN single point with band energies, 10 runs (16 atoms, 180 k-points): from 10 s (bands at 64 k-points) to 62 s (bands at 1,349 k-points) on 16 vCPUs (AMD EPYC), summing to 5.8 min.", "BoltzTraP2, band interpolation and Boltzmann transport, 5 runs (16 atoms): from 4 s (8 bands, 64 irreducible k-points) to 41 s (9 bands, 2,699 irreducible k-points) on 4 vCPUs (AMD EPYC), summing to 65 s.", "Together these used 97 vCPU-minutes."]}}